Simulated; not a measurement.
{"formula": "C11H8FN3O", "space_group": "Pc", "property": "refractive index and optical absorption", "method": {"name": "r²SCAN+rVV10 by independent particles, moved to HSE06's gap, without excitons, local fields, phonons or spin–orbit coupling", "program": "dft", "known_error": "In our tests on three crystals of molecules or rare-gas atoms the refractive index was 6 to 9% too high, partly because their relaxed cells are denser than the measured ones."}, "notes": ["Local fields, which are strong in a molecule or a molecular ion, would lower the index most along its bonds, and can halve the birefringence, though they hardly changed a carbonate's.", "The onsets rest on HSE06's gap, which is too narrow in such crystals, and leave out excitons, which lower a real edge and so take back much of that error, or reverse it. In our two tests, that gap lay 0.3 and 0.4 eV above the measured edge of absorption.", "The remaining notes are on the crystal's structure and ground state.", "In a crystal of molecules, the gap in r²SCAN+rVV10 was typically 35 to 45% narrower than by G₀W₀ in our tests."], "values": {"refractive_index_at_long_wavelengths": 1.84, "electronic_permittivity": 3.38, "refractive_index_at_589_nm": 1.91, "refractive_index_at_589_nm_by_polarisation": {"along b": 1.65, "at 5° from c": 1.94, "nearly perpendicular to the bc plane": 2.11}, "birefringence_at_long_wavelengths": 0.389, "birefringence_at_589_nm": 0.462, "abbe_number": 13, "onset_of_direct_absorption_at_1_per_μm_eV": 3.22, "onset_above_band_gap_eV": 0.19, "onset_of_direct_absorption_at_10_per_μm_eV": 3.31, "direct_absorption_at_589_nm_per_μm": 0, "efficiency_of_an_ideal_solar_cell_0.5_μm_thick_by_direct_absorption_percent": 2.5}, "structure": {"cell": {"a": 11.673, "b": 3.68, "c": 10.72, "beta": 100.8}, "sites": [["C", "2a", 0, -0.0012, 0], ["C", "2a", 0.1212, 0.1314, 0.4982], ["C", "2a", 0.1854, 0.2931, 0.6068], ["C", "2a", 0.273, 0.2078, 0.3959], ["C", "2a", 0.3372, 0.3691, 0.5045], ["C", "2a", 0.5842, 0.3433, 0.7701], ["C", "2a", 0.6256, 0.1639, 0.8823], ["C", "2a", 0.6663, 0.4551, 0.6994], ["C", "2a", 0.7418, 0.0922, 0.9285], ["C", "2a", 0.7839, 0.3851, 0.7398], ["C", "2a", 0.8219, 0.1998, 0.8539], ["H", "2a", 0.148, 0.3234, 0.6915], ["H", "2a", 0.3097, 0.1771, 0.3105], ["H", "2a", 0.4252, 0.4646, 0.5058], ["H", "2a", 0.4916, 0.3943, 0.7403], ["H", "2a", 0.6378, 0.3976, 0.112], ["H", "2a", 0.7681, 0.0544, 0.5163], ["H", "2a", 0.847, 0.4742, 0.6838], ["H", "2a", 0.9844, 0.0959, 0.8117], ["O", "2a", 0.962, 0.0013, 0.0995], ["N", "2a", 0.1647, 0.0907, 0.3923], ["N", "2a", 0.2936, 0.4137, 0.6099], ["N", "2a", 0.9404, 0.1079, 0.8853], ["F", "2a", 0.5466, 0.0443, 0.9516]], "relaxed_in": "r²SCAN+rVV10", "starting_structure": "a measured one from the Crystallography Open Database"}, "ground_state": {"method": "r²SCAN+rVV10", "program": "dft", "energy_above_hull_meV_per_atom": 279, "magnetic_order": "none"}, "notes_on_the_results": {"notes": ["Every transition is moved up by 0.78 eV, which makes the least direct gap 3.22 eV, as in HSE06. The band gap in HSE06 is 3.03 eV, and without phonons nothing is absorbed between the two.", "The transition across r²SCAN+rVV10's least direct gap, at Γ, is weak: its Kane energy 2|p|²/m is 0.06 eV, as a mean over polarisations. The first transition at that point whose mean Kane energy is 1 eV or more lies 1.52 eV higher. But absorption is strong just above that gap, so the transition across the least direct gap doesn't describe the edge.", "Some polarisation reaches 1 per μm at 3.22 eV, and at 3.32 eV all of them do, a spread of 0.10 eV. The first polarisation lies along b and the last at 27° from c, 90° apart.", "Up to 10 eV, the mean ε₂, smoothed by 0.1 eV, has 7 peaks, of which the lowest in energy and the most prominent are 1.4 at 3.9 eV, 4.8 at 5.4 eV, 4.1 at 6.1 eV and 3.0 at 7.4 eV.", "Sunlight (AM1.5G) offers 1.7 mA/cm² above the band gap of 3.03 eV, of which a film 500 nm thick on a mirror, with no reflection at its front, absorbs 1.0 by direct transitions. With only the radiative loss of a perfect absorber with that gap, a film's efficiency would be 2.5%.", "The remaining notes are on the crystal's structure and ground state.", "Its volume ends 5% smaller than in the measured structure from which it began. The calculation leaves out thermal and zero-point expansion."]}, "run_times": {"this_property": ["HSE06 single point with band energies (48 atoms, 24 k-points, bands at 4 k-points): 48 s on 16 vCPUs (AMD EPYC).", "r²SCAN+rVV10 single point with independent-particle optics (48 atoms, 42 k-points, 193 bands, k·p interpolation between the k-points): 48 s on 16 vCPUs (AMD EPYC).", "r²SCAN+rVV10 single point with independent-particle optics (48 atoms, 42 k-points, 1 k-point for the optics, 62 empty bands): 33 s on 16 vCPUs (AMD EPYC).", "Together these used 34 vCPU-minutes."]}}